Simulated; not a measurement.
{"step": "cyclo[CH(SiH2)CHCHCHCH]* → (Cp)* + SiH2*", "abbreviations": {"Cp": "cyclopentadienyl, C5H5"}, "face": "Mo₃Si(110)", "about": "Part of a network of reactions for the thermal atomic layer deposition of Mo3Si on itself. The slab was cut from the crystal at rev-vdW-DF2's lattice (a = 4.891 Å), and is 6.7 Å thick, with its lowest 44% of atoms held and Si outermost. In rev-vdW-DF2 it had the lowest surface energy of 15 endings of 5 low-index faces that aren't polar, each in its smallest cell, at chemical potentials midway between those of the film's equilibria with its two neighbouring solids. In rev-vdW-DF2's tests of this slab with Cl, CO and an adatom, a finer k-mesh than the energies' moved an energy of adsorption by up to 0.008 eV (0.5%), a wider cell (where the site was the same) by 0.005 eV (0.3%), and more held layers by 0.05 eV (3.1%), where the percentages are of those energies' mean size.", "method": "Plane-wave PAW DFT in our DFT code. rev-vdW-DF2 made the structures and vibrations, from starts that learned potentials proposed, and r²SCAN+rVV10, optB88-vdW and RPBE are single points on those structures. optB88-vdW is close kin to rev-vdW-DF2, so their agreement shows little, and RPBE has no dispersion, so it binds large fragments too weakly. A star marks what is adsorbed. Each fragment is alone in its cell on a clean face, where a film that grows is crowded and rough. Energies are electronic, with no zero-point energy unless they say so. The slab is Mo48Si24, with its lowest 32 atoms held, in a cell of 1.35 nm² by 25 Å, with a dipole correction. Its k-mesh is 2×2 shifted for structures and 3×3 shifted for energies, which are extrapolated from a Gaussian smearing of 0.2 eV. Each energy had a search for lower electronic states. rev-vdW-DF2's also tested for a magnet, and the other methods have spin only where it found one. Wavenumbers are with the slab held still, so by the reduced mass the stretch of a bond to one of its atoms is too low, by up to about half where that atom is much the lighter. Reactants and products are each at their lowest found, and apart, from runs that aren't among those timed here. Atoms count as bonded within 1.22 times the sum of their covalent radii plus 0.1 Å, and hollows of different stacking aren't told apart.", "search": "The learned potential PET-MAD began 18 scans and 40 guesses with the bonds half made, and refined the lowest, which it also tried at 24 other places. Another learned potential climbed from 32 copies of the lowest tops. DFT tried 2 of the lowest paths, and a lower one may exist. Moves between sites and conformers are taken to be faster than the step. One calculator jumped between all these structures, which is the likely cause of any warning on its trajectory's energy.", "known_errors": ["Against 15 barriers of small molecules on Ru, Rh, Ir and NiAl, derived from measurements (three are those of functionals that match molecular beams, one of them RPBE), the mean absolute error was 0.41 eV (46% of the mean size) in rev-vdW-DF2, 0.50 (55%) in r²SCAN+rVV10, 0.35 (39%) in optB88-vdW and 0.16 (18%) in RPBE. On average rev-vdW-DF2 put the 7 from the gas 0.56 eV (77%) too low, the 5 splittings on the surface 0.29 eV (31%) too low and the 3 recombinations 0.28 eV (22%) too high. In rev-vdW-DF2, 29 differences between them of over 0.2 eV (0.87 on average) were 58% off, and 86% had the right sign. So rev-vdW-DF2 missed our pass mark (0.2 eV and 25%, with differences under 50% off and 85% right in sign). RPBE met it. Trends between faces are barely tested. No measured case had a halogen, a precursor or a large ligand, or was on Mo or a silicide.", "A random 162 steps were searched again on PET-MAD alone, about three times as hard and from another seed. In rev-vdW-DF2 its top was over 0.1 eV lower (about 14% of a typical barrier) in 24, and that much higher in 11. Only 10 of the lower ones were converged saddles that lead to the products, and those were at most 0.5 eV lower.", "As a test of the program alone, VASP made r²SCAN+rVV10 single points on the same structures for 1099 steps of smaller fragments without spin. Its barriers differed from our DFT code's by a mean 0.004 eV (0.6% of their mean size), and by at most 0.03."], "outcome": "The top is a saddle that was converged on DFT's forces, with a negative curvature along its mode. DFT relaxations from its two sides gave the structures before and after it. Those could stop at 0.05 eV/Å, so either may be a shelf and no true minimum.", "top_above_the_reactants_eV": {"rev-vdW-DF2": 0.28, "r²SCAN+rVV10": 0.29, "optB88-vdW": 0.29, "RPBE": 0.23, "range": "0.06 eV, 22% of their mean size (0.01 eV without RPBE)"}, "reaction_energy_eV": {"rev-vdW-DF2": -0.04, "r²SCAN+rVV10": -0.08, "optB88-vdW": -0.05, "RPBE": -0.14, "range": "0.10 eV, of values near zero (0.04 eV without RPBE)", "signs": "agree"}, "rates": {"about": "By transition-state theory, at kT/h over the highest in free energy of the top and the two sides, with no tunnelling, diffusion or count of equivalent paths. Where two fragments meet, a constant is per site, and is to be multiplied by both coverages. The adsorbate's atoms vibrate harmonically on a rigid slab, with imaginary modes and those under 50 cm⁻¹ raised to that, which understates the entropy of what is loosely bound.", "°C": [200, 300, 400], "forward": {"rev-vdW-DF2_zero_point_change_to_the_top_eV": -0.03, "rev-vdW-DF2_prefactor_over_the_top_at_300_°C_per_s": "2.8e+13", "log10_rate_constant_per_s": {"rev-vdW-DF2": [10.7, 11.2, 11.6], "r²SCAN+rVV10": [10.6, 11.2, 11.6], "optB88-vdW": [10.6, 11.2, 11.6], "RPBE": [11.3, 11.7, 12.0], "range": [0.7, 0.5, 0.4], "range_without_RPBE": [0.1, 0.0, 0.0]}}, "backward": {"rev-vdW-DF2_zero_point_change_to_the_top_eV": -0.03, "rev-vdW-DF2_prefactor_over_the_top_at_300_°C_per_s": "3.3e+12", "log10_rate_constant_per_s": {"rev-vdW-DF2": [9.3, 9.9, 10.3], "r²SCAN+rVV10": [8.9, 9.5, 10.0], "optB88-vdW": [9.2, 9.8, 10.2], "RPBE": [8.9, 9.5, 10.0], "range": [0.4, 0.4, 0.3], "range_without_RPBE": [0.4, 0.4, 0.3]}}}, "in_rev-vdW-DF2": {"apart": {"cyclo[CH(SiH2)CHCHCHCH]*": "Si to 2 Mo and 2 Si; H to 1 Mo; C to 1 Mo; C to 1 Mo and 1 Si", "(Cp)*": "C to 1 Mo; C to 1 Si", "SiH2*": "Si to 2 Mo and 2 Si; H to 1 Mo"}, "along_the_path": {"before": {"eV_against_the_top_on_the_structures_mesh": -0.19, "parting_Si1–C4_Å": 1.98, "bonded": "Si to 2 Mo and 2 Si; H to 1 Mo; C to 1 Mo; C to 1 Mo and 1 Si"}, "top": {"eV_against_the_top_on_the_structures_mesh": 0.0, "parting_Si1–C4_Å": 2.27, "bonded": "Si to 2 Mo and 2 Si; H to 1 Mo; C to 1 Mo; C to 1 Si"}, "after": {"eV_against_the_top_on_the_structures_mesh": -0.09, "parting_Si1–C4_Å": 2.93, "bonded": "Si to 2 Mo and 1 Si; H to 1 Mo; C to 1 Mo; C to 1 Si"}}, "at_the_top": {"bonds_to_the_slab_Å": {"Si1–Mo(s)": [2.51, 2.66], "Si1–Si(s)": [2.56, 2.8], "H3–Mo(s)": [1.83], "C10–Mo(s)": [2.68], "C12–Si(s)": [2.09]}, "own_bonds_Å": {"Si1–H2": 1.5, "Si1–H3": 1.68, "Si1–C4": 2.27, "C4–C6": 1.43, "C6–C8": 1.4, "C8–C10": 1.41, "C4–C12": 1.47, "C10–C12": 1.46}, "bader_charge_e": -0.56, "bader_charges_e": {"Si1": 1.17, "C4": -0.25, "C6": -0.03, "C8": -0.02, "C10": -0.15, "C12": -0.39}, "work_function_eV": {"clean": 4.7, "with_it": 4.21}, "d_band_centre_of_the_bonded_atoms_when_clean_eV": -0.28, "largest_move_of_a_slab_atom_Å": 0.14, "wavenumbers_cm-1": "117i 69 87 122 151 191 199 227 297 502 542 603 608 645 675 766 780 812 821 838 888 944 972 1034 1053 1075 1218 1230 1279 1326 1392 1415 1525 2059 3014 3057 3074 3114 3134", "structure_Å": "Si1 0.00 0.00 1.58; H2 -0.04 -0.96 2.74; H3 -1.66 0.11 1.35; C4 -0.27 1.84 2.88; H5 0.64 1.59 3.43; C6 -1.59 1.64 3.38; H7 -1.88 0.82 4.05; C8 -2.46 2.58 2.82; H9 -3.53 2.63 2.99; C10 -1.72 3.46 2.01; H11 -2.05 4.44 1.65; C12 -0.33 3.01 1.99; H13 0.48 3.74 1.97; Mo(s) -1.69 0.05 -0.48; Mo(s) 1.39 0.28 -0.49; Si(s) -0.09 -1.99 -0.04; Si(s) -0.10 2.33 0.02; Mo(s) -2.54 3.11 -0.52"}}, "run_times": ["a search for a fragment's poses with the learned potential PET-MAD (85 atoms): 830 s on 16 vCPUs (AMD EPYC).", "a search for a step's saddles with the learned potential PET-MAD (85 atoms): 1,377 s on 16 vCPUs (AMD EPYC).", "rev-vdW-DF2 search for a saddle and its ends in our DFT code, with the learned potential PET-MAD choosing the steps, 2 runs (85 atoms): 143 to 783 s each on 16 vCPUs (AMD EPYC, Intel Xeon).", "rev-vdW-DF2 relaxation of a slab in our DFT code (72 atoms): 31 s on 16 vCPUs (AMD EPYC).", "rev-vdW-DF2 single point on a slab in our DFT code, with a search for lower electronic states, 3 runs (72 to 85 atoms): 15 to 733 s each on 16 vCPUs (AMD EPYC, Intel Xeon).", "r²SCAN+rVV10 single point on a slab in our DFT code, with a search for lower electronic states, 2 runs (72 to 85 atoms): 108 to 171 s each on 16 vCPUs (AMD EPYC).", "optB88-vdW single point on a slab in our DFT code, with a search for lower electronic states, 2 runs (72 to 85 atoms): 43 to 61 s each on 16 vCPUs (AMD EPYC).", "RPBE single point on a slab in our DFT code, with a search for lower electronic states, 2 runs (72 to 85 atoms): 35 to 43 s each on 16 vCPUs (AMD EPYC).", "searches for saddles and their ends with a learned potential, and not DFT (85 atoms): 43 s on one shared H100.", "rev-vdW-DF2 force constants of an adsorbate by finite differences in our DFT code, 3 runs (85 atoms): 415 to 614 s each on 16 vCPUs (AMD EPYC, Intel Xeon)."]}